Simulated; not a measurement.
{"formula": "Pt6Ge2Si", "space_group": "P-62m", "property": "relaxed structure and formation energy", "method": {"name": "r²SCAN", "program": "our DFT code", "known_error": "On alloys and other crystals with few anions or none in our tests, it missed measured formation enthalpies by 0.05 eV per atom and volumes by 1.5% on average. Its competing phases and elements may have used any of our builds. Put on one zero, their energies agreed within 0.13 meV per atom in nine of ten, but about one magnetic run in fifty ended in another state."}, "notes": ["A learned potential took the relaxation's first steps, and DFT finished it. No distortion of lower symmetry was looked for, except any that an order of spins or orbitals brings, so the crystal may be unstable against one.", "The values with spin–orbit coupling rest on a further run, with no atom moved. All the others leave it out. In our tests on six compounds, our DFT code and VASP differed by 0.01 eV per atom on average in the coupling's effect on the formation energy.", "The hull is built from a list of measured and predicted phases of these elements, in the same method. Most of those were relaxed by a learned potential and then loosely by DFT, which in a few left the potential's cell as it was.", "In our tests the cohesive energies of 22 transition metals missed by 0.4 eV per atom on average, and a compound carries its elements' errors in proportion.", "The states at the Fermi level are averaged over about 0.1 eV.", "A label such as Pt1 counts that element's sites, in the structure's order.", "The formation energy is relative to fcc Pt, diamond Ge and diamond Si.", "Our list of phases has no other structure of this formula, so none was compared."], "values": {"formation_energy_eV_per_atom": -0.47, "energy_above_hull_meV_per_atom": 73, "cohesive_energy_eV_per_atom": 5.64, "band_gap_eV": 0.0, "states_at_fermi_level_per_eV_per_atom": 0.21, "unenhanced_sommerfeld_coefficient_mJ_per_K2_per_mol_of_atoms": 0.49, "density_g_per_cm3": 16.4, "volume_Å3_per_atom": 15.12, "magnetic_order": "none", "formation_energy_with_spin_orbit_eV_per_atom": -0.421, "band_gap_with_spin_orbit_eV": 0.0, "states_at_fermi_level_with_spin_orbit_per_eV_per_atom": 0.21, "dimensions_of_bonding": 3, "is_polar": false, "nearest_neighbours_Å": {"Pt–Ge": 2.45, "Pt–Si": 2.5}, "neighbours": {"Pt1": "2 Ge at 2.45 Å, 2 Si at 2.52 Å and 8 Pt (4 at 2.86, 2 at 2.96 and 2 at 3.05 Å) [distorted cuboctahedron]", "Pt2": "1 Si at 2.50 Å, 4 Ge at 2.74 Å and 6 Pt (4 at 2.86 and 2 at 2.96 Å)", "Ge": "9 Pt (3 at 2.45 and 6 at 2.74 Å)", "Si": "9 Pt (3 at 2.50 and 6 at 2.52 Å) [tricapped trigonal prism]"}, "shortest_distances_of_other_pairs_Å": {"Ge–Ge": 3.61, "Si–Si": 3.61}, "lowest_mixture_of_other_formulas": [{"formula": "Pt4GeSi", "space_group": "P4/mmm", "share_of_atoms": 0.667, "formation_energy_eV_per_atom": -0.601, "structure_is_from": "Alexandria"}, {"formula": "Pt2Ge", "space_group": "I4/mmm", "share_of_atoms": 0.333, "formation_energy_eV_per_atom": -0.428, "structure_is_by_analogy": true}], "energy_above_that_mixture_meV_per_atom": 73}, "structure": {"cell": {"a": 6.596, "c": 3.612}, "sites": [["Pt", "3f", 0.2667, 0, 0], ["Pt", "3g", 0.6215, 0, 0.5], ["Ge", "2c", "1/3", "2/3", 0], ["Si", "1b", 0, 0, 0.5]], "relaxed_in": "r²SCAN", "before_relaxation": {"source": "a calculated one from the Open Quantum Materials Database", "space_group": "P-62m", "cell": {"a": 6.66, "c": 3.619}, "sites": [["Pt", "3f", 0.2649, 0, 0], ["Pt", "3g", 0.6185, 0, 0.5], ["Ge", "2c", "1/3", "2/3", 0], ["Si", "1b", 0, 0, 0.5]]}}, "notes_on_the_results": {"notes": ["No lower state came from starting with parallel spins.", "Its electrons could fill whole bands, but these overlap the next by at least 1.45 eV."]}, "run_times": {"relaxation_and_ground_state": ["The learned potential PET-MAD, first guess at the structure, which DFT may not use (9 atoms): 12 s on 4 vCPUs (AMD EPYC).", "Our DFT code, r²SCAN single point, 5 runs (9 atoms): from 9 s (270 k-points, light settings) to 23 s (896 k-points) on 4 vCPUs (AMD EPYC), summing to 72 s.", "Our DFT code, r²SCAN relaxation (9 atoms, 360 k-points, 6 steps): 21 s on 4 vCPUs (AMD EPYC).", "Our DFT code, r²SCAN single point with band energies (9 atoms, 396 k-points, bands at 148 k-points): 33 s on 4 vCPUs (AMD EPYC).", "Our DFT code, r²SCAN single point with density of states (9 atoms, 200 k-points, 1,600-point k-mesh for the density of states): 26 s on 4 vCPUs (AMD EPYC).", "Our DFT code, r²SCAN+SOC single point with density of states (9 atoms, 200 k-points, 1,600-point k-mesh for the density of states): 23 s on 16 vCPUs (AMD EPYC).", "Together these used 17 vCPU-minutes."]}}